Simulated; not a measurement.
{"formula": "Mo2SeS3", "space_group": "P3m1", "property": "point defect", "of": {"defect": "N on S's site", "site": ["S", "1b", "1/3", "2/3", 0.8773]}, "method": {"name": "HSE06 supercell at one k-point, with the atoms held where r²SCAN+rVV10 left them after a search in PBEsol, and corrected for its size", "program": "VASP 6.6.1, with our DFT code for the band gap and the permittivities, and pydefect 0.10.1 for the correction", "known_error": "Only two deep acceptors' levels were checked, which were 0.06 and 0.13 eV deeper than measured."}, "notes": ["Only the nearest neighbours are listed, so longer bonds may be left out."], "caution": "Some of these results are doubtful; see the notes after them.", "values": {"host_band_gap_eV": 1.17, "stable_charges": [0, -1], "transition_levels": [{"charges": "0/-1", "above_valence_band_eV": null, "below_conduction_band_eV": null}]}, "structure": {"cell": {"a": 3.205, "c": 12.595}, "sites": [["Mo", "1a", 0, 0, 0], ["Mo", "1b", "1/3", "2/3", 0.4899], ["Se", "1a", 0, 0, 0.6252], ["S", "1a", 0, 0, 0.3682], ["S", "1b", "1/3", "2/3", 0.1228], ["S", "1b", "1/3", "2/3", 0.8773]], "relaxed_in": "r²SCAN+rVV10", "starting_structure": "a calculated one from the Materials Project"}, "ground_state": {"method": "r²SCAN+rVV10", "program": "our DFT code", "energy_above_hull_meV_per_atom": 7, "magnetic_order": "none"}, "notes_on_the_results": {"notes": ["Charges from +1 to −1 were calculated, in a supercell of 54 atoms whose images lie 9.6 Å apart. There, at one mean-value k-point, away from Γ, VASP relaxed eight defect structures with PBEsol, and then, with r²SCAN+rVV10, the best at each charge that the defect held. A relaxation stops, often at its first step in the second functional, once it is predicted to gain under 4 meV more in the first or 8 meV in the second, and that gain is counted. One that runs out of steps may have up to 50 meV left. The size correction (after Kumagai and Oba) uses a static permittivity of 6.1 to 15.4 by axis. Of three sites it is on the one that is lowest at a charge of −1, by 0.03 and 0.17 eV in PBEsol. Its other charges were started only there, and on another site its levels may differ.", "VASP then ran HSE06 on two of the defect's structures and on the perfect cell, with the atoms held. Those are the states that were stable in r²SCAN or might become so, and the hybrid hasn't tested any other charge. The valence-band top is the perfect cell's highest level, moved by r²SCAN's step from its k-point to the true top, and the gap of 1.2 eV is HSE06's by our DFT code.", "A carrier is widely spread in the hybrid. In so small a cell its exchange with itself and the size correction then make its level too deep, so that isn't settled. In our tests such acceptors came out 0.15 to 0.35 eV deeper than measured.", "As the Fermi level rises through the gap, the defect's charge goes from 0 to −1. (0/−1) isn't settled, and came out 0.44 eV above the valence-band top and 0.73 eV below the conduction-band bottom. No positive state was found to be stable in the gap.", "Counting from the valence-band top, the study from r²SCAN+rVV10's energies, in the same gap, has (0/−1) at 0.16 eV.", "At a charge of −1, it has 3 Mo at 2.03 Å, where S had 3 Mo at 2.41 Å, and lies 0.5 Å off the site. At a charge of 0, with one unpaired electron and 66% of the atoms' spin on three Mo and one N, it has 3 Mo at 2.02 Å, where S had 3 Mo at 2.41 Å, and lies 0.5 Å off the site.", "At a charge of 0 a carrier has a wide orbital, which in so small a cell gains up to 0.13 eV too much by exchange with itself, so it may be bound that much less.", "The remaining notes are on the crystal's structure and ground state.", "An estimate puts this formula's other structure higher. It rests on a stored DFT result in our DFT code's r²SCAN, shifted by a fit to the scale of our DFT code's r²SCAN+rVV10. Only the shift depends on a structure that a learned potential relaxed.", "At its size, the gap in r²SCAN+rVV10 is typically 20 to 40% too narrow, by our tests, and can be under half the real one."]}, "run_times": {"this_property": ["Our DFT code, r²SCAN single point, 2 runs (6 atoms): 5 s (98 k-points) and 9 s (432 k-points) on 4 vCPUs (Intel Xeon).", "Our DFT code, r²SCAN single point with band energies, 3 runs (6 atoms, 225 k-points): from 6 s (bands at 4 k-points) to 17 s (bands at 179 k-points) on 4 vCPUs, summing to 31 s.", "Our DFT code, HSE06 single point with band energies (6 atoms, 225 k-points, bands at 2 k-points): 55 s on 16 vCPUs (AMD EPYC).", "Our DFT code, HSE06 single point (6 atoms, 225 k-points): 40 s on 16 vCPUs (AMD EPYC).", "Our DFT code, r²SCAN DFPT Γ-point phonons, permittivity and Born charges with their ground state (6 atoms, 225 k-points, 225-point k-mesh for the density and further k-points of its own for the field's response): 19 s on 16 vCPUs (AMD EPYC).", "pydefect, finite-size charge corrections, 12 runs: 2 to 4 s each on 4 vCPUs (AMD EPYC), summing to 33 s.", "Its runs, timed or not, include those on the perfect crystal, and the semilocal search for the defect's structures."]}}